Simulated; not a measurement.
{"material": "PdSn₃ on GaN(000-1)", "family": "contacts to nitride semiconductors", "design": {"semiconductor": "GaN", "face": "(000-1)", "contact": "PdSn3"}, "name": "PdSn₃ on GaN(000-1)", "semiconductor": "GaN", "semiconductor_face": "(000-1)", "contact": "PdSn3", "contact_structure": "relaxed from COD 1536193", "contact_space_group": "Cmce", "spin": "none, so any magnetic order is left out", "terminating_element": null, "segregated_element": null, "method": "Periodic cells of alternating semiconductor and contact, each with two interfaces and its own orientation of the contact, which takes the strain. The learned potential PET-MAD chose each cell's endings and arrangement. Our DFT code then relaxed all but the semiconductor's middle in r²SCAN (PAW, 480 eV). A barrier joins r²SCAN's Fermi level to the bulk's HSE06 band edges through the electrostatic potential in that middle, with spin–orbit coupling in the valence edge. It is the named face's, and the interface energy is the mean of that face's and the opposite one's. The interface energy is against the bulk semiconductor and the strained contact, whose strain energy is the learned potential's, at the chemical potentials given, which are in the middle of any range that is left free, and against the pure element for any added atoms. That with no reservoir has each cell at the potentials that favour it least, of those that the two crystals allow. A relaxation has settled once its forces are under 0.12 eV/Å and the next step promises under 0.03 eV, or once they are under 0.35 eV/Å and two steps have gained under 0.03 eV.", "check_against_measurements": {"summary": "This method failed its comparison with measurements on such contacts. Against published electron barriers of 13 contacts on GaN and AlN, it was 1.16 eV off (root mean square), though studies of n-type and p-type layers differ by more than that among themselves. Within one study, the difference between two contacts was 1.00 eV off, which is worse than the 0.42 eV of predicting none. AlGaN₂, BN, most compounds and interface energies are unchecked. That comparison came before the search was made to favour stoichiometric faces, and a rerun of most of its cases was still worse than predicting none. The calculated gaps of GaN and AlN are 3.15 and 5.61 eV, against a measured 3.43 (Liu et al., MRS Proceedings) and 6.02 (Physical Review B 82, 075208, 2010). So these values are this method's, and aren't known to be a real contact's.", "properties": {}}, "notes": ["with one cell, the barrier is that of the arrangement found, and another search could give a different one", "on this polar face the barrier is rough, as the potential's slope in the semiconductor's middle is followed in a straight line to the face", "every interface is clean and at 0 K; the search lets the outer 3 to 4 Å of each crystal mix, which for a reactive metal can take up most or all of the contact, as that may be only 11 Å thick", "the search is short and can miss the lowest arrangement, and the barriers have no image lowering or band bending", "the k-mesh is shifted to leave out the zone's centre, so states at a band's very edge aren't sampled; a negative barrier means that the Fermi level lies in the band, and its size is rough", "VASP supplied the band edges' small steps from the k-mesh to the true extrema, and the spin–orbit shift", "in choosing the cells, any more or less N than a stoichiometric face has was priced at whichever end of the semiconductor's range of chemical potentials favours it least", "the search could add or remove outer atoms, so the element that meets the contact needn't be the one that usually ends this face"], "electron_barrier_eV": 1.41, "hole_barrier_eV": 1.75, "hse06_band_gap_eV": 3.15, "interface_energy_J_per_m2": 1.27, "interface_energy_with_no_reservoir_J_per_m2": 1.38, "values_are": "means over the cells", "cells_without_a_result": 0, "barrier_standard_error_eV": 0.27, "barrier_standard_error_is": "from the 0.27 eV by which such a contact's cells usually scatter", "chemical_potentials_against_the_elements_eV": {"Ga": -0.65, "N": -0.65, "Pd": -0.6, "Sn": -0.2}, "cells": [{"contact_face": "(201)", "contact_strains_percent": [1.7, -1.6], "area_angstrom2": 70.4, "formula": "Ga72N72Pd11Sn28", "electron_barrier_eV": 1.41, "hole_barrier_eV": 1.75, "interface_energy_J_per_m2": 1.27, "rough_electron_barrier_at_the_opposite_face_eV": 0.63, "k_mesh": [4, 2, 1], "largest_force_eV_per_angstrom": 0.113, "relaxation_settled": true, "thickest_mixed_layer_angstrom": 0.0, "contact_atoms": 39, "contact_atoms_over_3.6_angstrom_from_the_semiconductors": 24, "structure_from_the_learned_potential": {"lattice_angstrom": [[-3.188, 5.523, 0.0], [-7.971, -8.284, 0.0], [-2.503, -1.85, 36.845]], "species": ["Sn", "Sn", "Pd", "Pd", "Sn", "Sn", "Sn", "Sn", "Pd", "Pd", "Sn", "Sn", "Ga", "Ga", "Ga", "Ga", "Ga", "Ga", "Ga", "Ga", "N", "N", "N", "N", "N", "N", "N", "N", "Ga", "Ga", "Ga", "Ga", "Ga", "Ga", "Ga", "Ga", "N", "N", "N", "N", "N", "N", "N", "N", "Ga", "Ga", "Ga", "Ga", "Ga", "Ga", "Ga", "Ga", "N", "N", "N", "N", "N", "N", "N", "N", "Ga", "Ga", "Ga", "Ga", "Ga", "Ga", "Ga", "Ga", "N", "N", "N", "N", "N", "N", "N", "N", "Ga", "Ga", "Ga", "Ga", "Ga", "Ga", "Ga", "Ga", "N", "N", "N", "N", "N", "N", "N", "N", "Ga", "Ga", "Ga", "Ga", "Ga", "Ga", "Ga", "Ga", "N", "N", "N", "N", "N", "N", "N", "N", "Ga", "Ga", "Ga", "Ga", "Ga", "Ga", "Ga", "Ga", "N", "N", "N", "N", "N", "N", "N", "N", "Ga", "Ga", "Ga", "Ga", "Ga", "Ga", "Ga", "Ga", "N", "N", "N", "N", "N", "N", "N", "N", "Ga", "Ga", "Ga", "Ga", "Ga", "Ga", "Ga", "Ga", "N", "N", "N", "N", "N", "N", "N", "N", "Sn", "Sn", "Pd", "Pd", "Sn", "Sn", "Sn", "Sn", "Pd", "Sn", "Sn", "Sn", "Sn", "Pd", "Pd", "Sn", "Sn", "Sn", "Sn", "Sn", "Sn", "Pd", "Pd", "Sn", "Sn", "Sn", "Sn"], "cartesian_positions_angstrom": [[-8.074, 0.276, -15.61], [-8.827, -6.791, -15.734], [-7.466, -4.26, -15.57], [-5.358, 0.663, -14.826], [-5.73, -2.058, -14.596], [-2.953, 0.027, -13.506], [-4.064, 2.819, -13.397], [-8.646, -3.158, -13.335], [-11.338, -2.833, -13.568], [-7.488, -0.631, -13.077], [-7.072, -5.851, -13.298], [-6.914, 2.017, -13.038], [-11.171, -2.753, -10.926], [-6.423, -0.023, -10.752], [-1.588, 2.775, -10.438], [-7.97, -2.74, -10.701], [-4.795, 2.741, -10.704], [-6.343, -5.539, -10.654], [-4.735, -2.789, -10.601], [-3.208, -0.003, -10.781], [-1.591, 0.915, -10.107], [-7.947, -4.591, -10.041], [-3.197, 3.709, -10.091], [-9.592, -1.864, -10.075], [-6.352, -1.867, -10.076], [-4.814, 0.892, -10.093], [-4.792, -4.624, -9.972], [-3.16, -1.819, -10.032], [-3.204, 3.699, -8.093], [-9.58, -1.854, -8.107], [-7.95, -4.593, -8.052], [-1.593, 0.9, -8.105], [-4.788, 0.909, -8.114], [-6.369, -1.844, -8.083], [-4.78, -4.616, -8.036], [-3.182, -1.834, -8.073], [-3.19, 0.006, -7.473], [-4.778, -2.762, -7.457], [-9.569, -5.525, -7.506], [-6.38, -5.542, -7.451], [-7.973, -2.753, -7.47], [-11.167, -2.762, -7.466], [-4.779, 2.751, -7.48], [-6.366, -0.011, -7.459], [-7.972, -2.758, -5.5], [-6.37, -0.004, -5.496], [-4.781, 2.757, -5.508], [-6.378, -5.53, -5.49], [-4.78, -2.76, -5.493], [-3.188, 0.003, -5.505], [-9.568, -5.524, -5.514], [-0.002, -0.001, -5.5], [-9.568, -1.847, -4.874], [-4.781, -4.605, -4.878], [-3.184, -1.84, -4.881], [-7.976, -4.603, -4.884], [-6.377, -1.844, -4.875], [-4.78, 0.92, -4.877], [-3.188, 3.678, -4.885], [-1.595, 0.923, -4.882], [-9.565, -1.841, -2.917], [-4.783, -4.602, -2.917], [-3.188, -1.841, -2.917], [-7.971, -4.602, -2.917], [-6.377, -1.841, -2.917], [-4.783, 0.92, -2.917], [-3.188, 3.682, -2.917], [-1.594, 0.92, -2.917], [-7.971, -2.761, -2.277], [-6.377, 0.0, -2.277], [-4.783, 2.761, -2.277], [-6.377, -5.522, -2.277], [-4.783, -2.761, -2.277], [-3.188, 0.0, -2.277], [-9.565, -5.522, -2.277], [0.0, 0.0, -2.277], [-7.971, -2.761, -0.32], [-6.377, 0.0, -0.32], [-4.783, 2.761, -0.32], [-6.377, -5.522, -0.32], [-4.783, -2.761, -0.32], [-3.188, 0.0, -0.32], [-9.565, -5.522, -0.32], [0.0, 0.0, -0.32], [-9.565, -1.841, 0.32], [-4.783, -4.602, 0.32], [-3.188, -1.841, 0.32], [-7.971, -4.602, 0.32], [-6.377, -1.841, 0.32], [-4.783, 0.92, 0.32], [-3.188, 3.682, 0.32], [-1.594, 0.92, 0.32], [-9.565, -1.841, 2.277], [-4.783, -4.602, 2.277], [-3.188, -1.841, 2.277], [-7.971, -4.602, 2.277], [-6.377, -1.841, 2.277], [-4.783, 0.92, 2.277], [-3.188, 3.682, 2.277], [-1.594, 0.92, 2.277], [-7.971, -2.761, 2.917], [-6.377, 0.0, 2.917], [-4.783, 2.761, 2.917], [-6.377, -5.522, 2.917], [-4.783, -2.761, 2.917], [-3.188, 0.0, 2.917], [-9.565, -5.522, 2.917], [0.0, 0.0, 2.917], [-7.968, -2.761, 4.866], [-6.375, 0.004, 4.869], [-4.786, 2.768, 4.87], [-6.374, -5.521, 4.867], [-4.778, -2.756, 4.868], [-3.189, 0.006, 4.872], [-9.566, -5.524, 4.868], [-0.001, 0.001, 4.869], [-9.564, -1.842, 5.5], [-4.781, -4.597, 5.506], [-3.19, -1.833, 5.521], [-7.972, -4.603, 5.5], [-6.373, -1.839, 5.505], [-4.784, 0.929, 5.511], [-3.19, 3.68, 5.506], [-1.595, 0.921, 5.513], [-7.972, -4.61, 7.448], [-9.563, -1.848, 7.448], [-6.362, -1.842, 7.454], [-3.187, 3.68, 7.457], [-4.781, -4.595, 7.457], [-4.789, 0.938, 7.463], [-1.595, 0.921, 7.469], [-3.196, -1.819, 7.479], [-6.376, -5.529, 8.073], [-7.96, -2.766, 8.074], [-3.184, 5.515, 8.088], [-6.377, -0.002, 8.086], [-1.595, 2.765, 8.098], [-4.776, -2.76, 8.122], [-4.79, 2.779, 8.116], [-3.205, 0.026, 8.118], [-7.948, -2.776, 10.011], [-6.354, -5.528, 10.018], [-6.405, 0.005, 10.03], [-0.007, -0.012, 10.045], [-1.585, 2.731, 10.058], [-4.803, 2.807, 10.067], [-4.764, -2.776, 10.093], [-3.205, 0.08, 10.082], [-9.542, -1.865, 10.631], [-7.957, -4.61, 10.648], [-4.794, -4.618, 10.68], [-1.571, 0.912, 10.666], [-6.37, -1.845, 10.682], [-3.203, -1.764, 10.701], [-3.173, 3.66, 10.715], [-4.855, 0.969, 10.719], [-9.493, -1.85, 12.782], [-7.839, -4.639, 12.801], [-4.903, -4.97, 12.863], [-1.052, 0.846, 12.821], [-6.316, -1.813, 12.854], [-3.152, 3.685, 12.895], [-3.136, -1.377, 12.877], [-5.421, 1.147, 12.84], [-3.32, 1.294, 14.385], [-8.714, -6.767, 15.33], [-7.953, 0.465, 15.504], [-2.738, -0.908, 16.0], [-6.142, -2.412, 15.942], [-5.282, 0.175, 16.293], [-3.217, 5.174, 17.168], [-8.621, -4.039, 16.817], [-3.724, 2.464, 16.749], [-6.372, -6.439, 17.631], [-3.436, -3.88, 18.092], [-1.766, 1.205, 18.656], [-4.855, -1.107, 18.599], [-2.109, -1.559, 18.78], [-7.96, -4.983, 19.429], [-7.367, -2.279, 19.549], [-2.636, 4.263, 19.656], [-5.288, -4.724, 20.288], [-4.885, 2.297, 20.961]]}, "structure_relaxed_in_r2scan": {"lattice_angstrom": [[-3.188, 5.523, 0.0], [-7.971, -8.284, 0.0], [-2.55, -1.873, 36.802]], "species": ["Sn", "Sn", "Pd", "Pd", "Sn", "Sn", "Sn", "Sn", "Pd", "Pd", "Sn", "Sn", "Ga", "Ga", "Ga", "Ga", "Ga", "Ga", "Ga", "Ga", "N", "N", "N", "N", "N", "N", "N", "N", "Ga", "Ga", "Ga", "Ga", "Ga", "Ga", "Ga", "Ga", "N", "N", "N", "N", "N", "N", "N", "N", "Ga", "Ga", "Ga", "Ga", "Ga", "Ga", "Ga", "Ga", "N", "N", "N", "N", "N", "N", "N", "N", "Ga", "Ga", "Ga", "Ga", "Ga", "Ga", "Ga", "Ga", "N", "N", "N", "N", "N", "N", "N", "N", "Ga", "Ga", "Ga", "Ga", "Ga", "Ga", "Ga", "Ga", "N", "N", "N", "N", "N", "N", "N", "N", "Ga", "Ga", "Ga", "Ga", "Ga", "Ga", "Ga", "Ga", "N", "N", "N", "N", "N", "N", "N", "N", "Ga", "Ga", "Ga", "Ga", "Ga", "Ga", "Ga", "Ga", "N", "N", "N", "N", "N", "N", "N", "N", "Ga", "Ga", "Ga", "Ga", "Ga", "Ga", "Ga", "Ga", "N", "N", "N", "N", "N", "N", "N", "N", "Ga", "Ga", "Ga", "Ga", "Ga", "Ga", "Ga", "Ga", "N", "N", "N", "N", "N", "N", "N", "N", "Sn", "Sn", "Pd", "Pd", "Sn", "Sn", "Sn", "Sn", "Pd", "Sn", "Sn", "Sn", "Sn", "Pd", "Pd", "Sn", "Sn", "Sn", "Sn", "Sn", "Sn", "Pd", "Pd", "Sn", "Sn", "Sn", "Sn"], "cartesian_positions_angstrom": [[-8.039, 0.333, -15.601], [-8.775, -6.751, -15.739], [-7.418, -4.226, -15.588], [-5.312, 0.676, -14.83], [-5.701, -2.062, -14.597], [-2.926, 0.008, -13.481], [-3.997, 2.826, -13.39], [-8.586, -3.073, -13.359], [-11.313, -2.796, -13.576], [-7.438, -0.564, -13.095], [-7.014, -5.814, -13.308], [-6.859, 2.09, -13.033], [-11.173, -2.751, -10.945], [-6.43, -0.018, -10.779], [-1.606, 2.758, -10.432], [-7.984, -2.753, -10.731], [-4.797, 2.737, -10.721], [-6.362, -5.547, -10.687], [-4.74, -2.792, -10.628], [-3.222, 0.001, -10.795], [-1.597, 0.899, -10.094], [-7.964, -4.599, -10.038], [-3.207, 3.71, -10.086], [-9.594, -1.867, -10.078], [-6.361, -1.869, -10.088], [-4.824, 0.894, -10.084], [-4.809, -4.63, -9.987], [-3.165, -1.818, -10.029], [-3.213, 3.698, -8.1], [-9.584, -1.854, -8.123], [-7.957, -4.596, -8.064], [-1.598, 0.893, -8.111], [-4.796, 0.909, -8.122], [-6.374, -1.845, -8.107], [-4.789, -4.618, -8.057], [-3.186, -1.834, -8.086], [-3.196, 0.007, -7.466], [-4.783, -2.763, -7.46], [-9.576, -5.527, -7.498], [-6.387, -5.544, -7.449], [-7.976, -2.754, -7.471], [-11.168, -2.763, -7.461], [-4.785, 2.752, -7.472], [-6.375, -0.014, -7.46], [-7.975, -2.759, -5.507], [-6.376, -0.007, -5.503], [-4.786, 2.755, -5.51], [-6.382, -5.532, -5.496], [-4.785, -2.762, -5.502], [-3.194, 0.002, -5.508], [-9.573, -5.526, -5.518], [-0.005, -0.002, -5.503], [-9.57, -1.848, -4.872], [-4.785, -4.606, -4.877], [-3.189, -1.841, -4.878], [-7.979, -4.604, -4.882], [-6.38, -1.846, -4.873], [-4.786, 0.918, -4.874], [-3.192, 3.678, -4.881], [-1.598, 0.921, -4.879], [-9.565, -1.841, -2.917], [-4.783, -4.602, -2.917], [-3.188, -1.841, -2.917], [-7.971, -4.602, -2.917], [-6.377, -1.841, -2.917], [-4.783, 0.92, -2.917], [-3.188, 3.682, -2.917], [-1.594, 0.92, -2.917], [-7.971, -2.761, -2.277], [-6.377, 0.0, -2.277], [-4.783, 2.761, -2.277], [-6.377, -5.522, -2.277], [-4.783, -2.761, -2.277], [-3.188, 0.0, -2.277], [-9.565, -5.522, -2.277], [0.0, 0.0, -2.277], [-7.971, -2.761, -0.32], [-6.377, 0.0, -0.32], [-4.783, 2.761, -0.32], [-6.377, -5.522, -0.32], [-4.783, -2.761, -0.32], [-3.188, 0.0, -0.32], [-9.565, -5.522, -0.32], [0.0, 0.0, -0.32], [-9.565, -1.841, 0.32], [-4.783, -4.602, 0.32], [-3.188, -1.841, 0.32], [-7.971, -4.602, 0.32], [-6.377, -1.841, 0.32], [-4.783, 0.92, 0.32], [-3.188, 3.682, 0.32], [-1.594, 0.92, 0.32], [-9.565, -1.841, 2.277], [-4.783, -4.602, 2.277], [-3.188, -1.841, 2.277], [-7.971, -4.602, 2.277], [-6.377, -1.841, 2.277], [-4.783, 0.92, 2.277], [-3.188, 3.682, 2.277], [-1.594, 0.92, 2.277], [-7.971, -2.761, 2.917], [-6.377, 0.0, 2.917], [-4.783, 2.761, 2.917], [-6.377, -5.522, 2.917], [-4.783, -2.761, 2.917], [-3.188, 0.0, 2.917], [-9.565, -5.522, 2.917], [0.0, 0.0, 2.917], [-7.974, -2.765, 4.869], [-6.381, -0.001, 4.873], [-4.79, 2.763, 4.873], [-6.38, -5.526, 4.871], [-4.784, -2.761, 4.871], [-3.194, 0.001, 4.875], [-9.57, -5.529, 4.871], [-0.005, -0.005, 4.873], [-9.568, -1.846, 5.501], [-4.787, -4.601, 5.507], [-3.195, -1.839, 5.517], [-7.976, -4.607, 5.501], [-6.379, -1.844, 5.506], [-4.79, 0.924, 5.508], [-3.193, 3.675, 5.507], [-1.598, 0.916, 5.514], [-7.979, -4.615, 7.452], [-9.57, -1.853, 7.453], [-6.374, -1.848, 7.458], [-3.19, 3.67, 7.462], [-4.79, -4.6, 7.462], [-4.796, 0.93, 7.463], [-1.601, 0.912, 7.474], [-3.204, -1.828, 7.478], [-6.383, -5.533, 8.076], [-7.969, -2.772, 8.084], [-3.188, 5.506, 8.088], [-6.384, -0.007, 8.085], [-1.596, 2.756, 8.102], [-4.787, -2.763, 8.122], [-4.797, 2.772, 8.112], [-3.212, 0.015, 8.11], [-7.978, -2.786, 10.028], [-6.369, -5.534, 10.029], [-6.416, 0.004, 10.032], [-0.019, -0.028, 10.046], [-1.587, 2.708, 10.07], [-4.81, 2.786, 10.068], [-4.789, -2.785, 10.097], [-3.218, 0.057, 10.08], [-9.568, -1.864, 10.644], [-7.967, -4.622, 10.678], [-4.805, -4.623, 10.67], [-1.59, 0.883, 10.654], [-6.396, -1.848, 10.693], [-3.219, -1.788, 10.704], [-3.178, 3.64, 10.712], [-4.856, 0.952, 10.715], [-9.552, -1.821, 12.815], [-7.814, -4.603, 12.851], [-4.84, -4.904, 12.85], [-1.158, 0.671, 12.814], [-6.429, -1.74, 12.86], [-3.104, 3.684, 12.889], [-3.188, -1.478, 12.873], [-5.315, 1.098, 12.866], [-3.283, 1.386, 14.452], [-8.648, -6.742, 15.237], [-7.851, 0.608, 15.486], [-2.727, -0.9, 15.895], [-6.166, -2.356, 15.922], [-5.21, 0.18, 16.306], [-3.162, 5.221, 17.116], [-8.562, -3.96, 16.777], [-3.71, 2.515, 16.8], [-6.346, -6.361, 17.492], [-3.297, -3.942, 18.206], [-1.723, 1.249, 18.622], [-4.809, -1.211, 18.589], [-2.06, -1.522, 18.711], [-7.933, -4.952, 19.337], [-7.372, -2.254, 19.512], [-2.62, 4.307, 19.622], [-5.294, -4.753, 20.202], [-4.865, 2.328, 20.936]]}}], "notes_on_the_results": {"notes": ["the search could add or remove atoms at the chemical potentials given, as if from a reservoir, and the interface energy includes what that gained; had the two crystals been their only source, with pure elements left over, the same cells would give 1.38 J/m², or less if those elements reacted in turn"]}, "run_times": ["structure search with the learned potential PET-MAD (183 atoms): 519 s on 16 vCPUs (Intel Xeon).", "r²SCAN relaxation in our DFT code (183 atoms): 242 s on 16 vCPUs (AMD EPYC).", "r²SCAN single point in our DFT code (183 atoms): 471 s on 16 vCPUs (AMD EPYC)."]}